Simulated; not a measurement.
{"formula": "Pt2SnS6", "space_group": "C2/m", "property": "point defect", "of": {"defect": "Pt vacancy"}, "method": {"name": "HSE06 supercell at one k-point, with the atoms held where r²SCAN+rVV10 left them after a search in PBEsol, and corrected for its size", "program": "VASP 6.6.1, with our DFT code for the band gap and the permittivities, and pydefect 0.10.1 for the correction"}, "notes": ["Charges from +2 to −4 were calculated, in a supercell of 54 atoms whose images lie 10.7 Å apart. There, at one mean-value k-point, away from Γ, VASP relaxed 55 defect structures with PBEsol, and then, with r²SCAN+rVV10, the best at each charge that the defect held. A relaxation stops, often at its first step in the second functional, once it is predicted to gain under 4 meV more in the first or 8 meV in the second, and that gain is counted. One that runs out of steps may have up to 50 meV left. The size correction (after Kumagai and Oba) uses a static permittivity of 6.4 to 16.0 by axis.", "At a charge of −2 or above, the vacancy's holes can bond the anions around it in many ways. So further starting structures brought those anions together, or moved one towards the empty site. The most promising new structures, if any, were also relaxed in r²SCAN+rVV10, and count where it finds them clearly lower. A still lower one isn't ruled out.", "The remaining notes are on the crystal's structure and ground state.", "The gap in r²SCAN+rVV10 is typically 20 to 30% too narrow, by our tests."], "caution": "Some of these results are doubtful; see the notes after them.", "values": {"host_band_gap_eV": 1.93, "stable_charges": [2, 1, 0, -2], "transition_levels": [{"charges": "+2/+1", "above_valence_band_eV": 0.33, "below_conduction_band_eV": 1.6}, {"charges": "+1/0", "above_valence_band_eV": 0.58, "below_conduction_band_eV": 1.35}, {"charges": "0/-2", "above_valence_band_eV": 1.61, "below_conduction_band_eV": 0.32}]}, "structure": {"cell": {"a": 11.417, "b": 3.579, "c": 9.937, "beta": 113.78}, "sites": [["Pt", "4i", 0.3312, 0, 0.6641], ["Sn", "2a", 0, 0, 0], ["S", "4i", 0.0165, 0, 0.2647], ["S", "4i", 0.3206, 0, 0.42], ["S", "4i", 0.3257, 0, 0.9016]], "relaxed_in": "r²SCAN+rVV10", "starting_structure": "a calculated one from the Alexandria database"}, "ground_state": {"method": "r²SCAN+rVV10", "program": "our DFT code", "energy_above_hull_meV_per_atom": 0, "magnetic_order": "none"}, "notes_on_the_results": {"notes": ["VASP then ran HSE06 on seven of the defect's structures and on the perfect cell, with the atoms held. Those are the states that were stable in r²SCAN or might become so, and the hybrid hasn't tested any other charge. The valence-band top is the perfect cell's highest level, moved by r²SCAN's step from its k-point to the true top, and the gap of 1.9 eV is HSE06's by our DFT code. These values leave out spin–orbit coupling, which widens the ground state's gap by 0.02 eV.", "As the Fermi level rises through the gap, the defect's charge goes from +2 to +1, then 0, then −2. (+2/+1) lies 0.33 eV above the valence-band top and 1.60 eV below the conduction-band bottom. (+1/0) lies 0.58 eV above the valence-band top and 1.35 eV below the conduction-band bottom. (0/−2) lies 1.61 eV above the valence-band top and 0.32 eV below the conduction-band bottom. It takes more than one electron at once (negative U), and there the charge −1 lies 0.17 eV higher.", "Counting from the valence-band top, the study from r²SCAN+rVV10's energies, in the same gap, has (+2/+1) at 0.31 eV; (+1/0) at 0.85 eV; (0/−1) at 1.35 eV; (−1/−2) at 1.42 eV.", "At a charge of −2, its 6 nearest S (at first 2.39 Å away) move by up to 0.6 Å outwards and 0.5 Å inwards, and two S have formed a bond of 2.12 Å. At a charge of 0, its 6 nearest S (at first 2.39 Å away) move by up to 0.7 Å outwards and 0.6 Å inwards, and 4 atoms have between them formed 2 S–S bonds of 2.09 Å. At a charge of +1, with one unpaired electron and 77% of the atoms' spin on two S, one S atom nearby moves 2.2 Å, into the empty site, and then has 5 S at 2.29 to 2.68 Å. At a charge of +2, one S atom nearby moves 2.4 Å, into the empty site, and then has 5 S at 2.19 to 2.53 Å.", "At a charge of +2, HSE06 leaves a force of 0.8 eV/Å, net of any in the perfect cell, on an atom, so that state might gain up to some tenths of an eV by relaxing.", "At a charge of +1 and +2 it has in effect become S on Pt's site beside a vacancy of S. No barrier to that change was calculated, so a plain vacancy may persist, with other levels. Only the nearest neighbours are listed, so longer bonds may be left out."], "on_the_method": {"known_error": "This sort of defect wasn't checked systematically, but donors' levels deeper than 0.1 eV were 0.3 eV from measured ones on average, and anion vacancies' 0.5 eV."}}, "run_times": {"this_property": ["Our DFT code, r²SCAN single point, 2 runs (9 atoms): 9 s (54 k-points) and 17 s (240 k-points) on 4 vCPUs (AMD EPYC).", "Our DFT code, r²SCAN single point with band energies, 4 runs (9 atoms, 54 k-points): from 10 s (bands at 15 k-points) to 17 s (bands at 103 k-points) on 4 vCPUs (AMD EPYC), summing to 50 s.", "Our DFT code, HSE06 single point with band energies (9 atoms, 120 k-points, bands at 8 k-points): 2.9 min on 16 vCPUs (Intel Xeon).", "Our DFT code, r²SCAN single point with band energies (9 atoms, 135 k-points, bands at 4 k-points): 14 s on 4 vCPUs (Intel Xeon).", "Our DFT code, r²SCAN DFPT Γ-point phonons, permittivity and Born charges with their ground state (9 atoms, 120 k-points, further k-points of its own for the field's response): 1.8 min on 16 vCPUs (Intel Xeon).", "pydefect, finite-size charge corrections, 57 runs: 2 to 4 s each on 4 vCPUs, summing to 2.1 min.", "Its runs, timed or not, include those on the perfect crystal, and the semilocal search for the defect's structures."]}}